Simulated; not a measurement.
{"formula": "LaMn3Cr4O12", "space_group": "Im-3", "property": "infrared spectrum", "method": {"name": "r²SCAN+U (U = 1.7 eV on Mn and 1 eV on Cr), from the harmonic vibrations at Γ and the Born charges, with those charges from Berry phases, and with the electronic permittivity in HSE06", "program": "dft", "known_error": "In our tests of r²SCAN on 200 measured infrared and Raman lines of 41 crystals, half of the frequencies were within 1.6% and nine in ten within 7%, soft ones worst, but no intensity was compared with a measurement; none of those tests was on a magnet."}, "notes": ["In our tests HSE06's electronic permittivity was 5% below the measured one in MnO, and 7 to 25% below PBEsol+U's in four oxides.", "By symmetry, the optical modes are 2Ag + 2Eg + 4Tg, seen in Raman spectra alone; 11Tu, seen in infrared spectra alone; and 2Au + 2Eu, seen in neither.", "Only a few kinds of bond are examined in naming a mode's motion, so it may also stretch others.", "The magnetic order has less symmetry than the atoms, and the modes are averaged over its domains, so any splitting that it causes is left out.", "The lines are at their harmonic, transverse frequencies. Stability away from Γ wasn't calculated. Intensities are areas, averaged over directions and for a mole of the formula as it's written. A relative one has the largest as 100, and is null where symmetry forbids the line. Only the main shares of the kinetic energy are given.", "The remaining notes are on the crystal's structure and ground state.", "In our tests on oxides, the gap in r²SCAN with a U missed measured ones by 0.5 eV on average, and was about as often too wide as too narrow.", "r²SCAN+U can choose the wrong magnetic order, or give one to a crystal that really has none."], "values": {"infrared_active_lines": 11, "strongest_line_cm-1": 539, "its_intensity_km_per_mol": 12187, "total_intensity_km_per_mol": 17293, "highest_polar_longitudinal_frequency_cm-1": 722, "lines": [{"frequency_cm-1": 112, "symmetry": "Tu", "relative_intensity": 0, "raman_active": false, "kinetic_energy": "Mn 75%"}, {"frequency_cm-1": 142, "symmetry": "Tu", "relative_intensity": 5, "raman_active": false, "kinetic_energy": "La 61%, Mn 16%"}, {"frequency_cm-1": 195, "symmetry": "Tu", "relative_intensity": 0, "raman_active": false, "kinetic_energy": "Mn 64%, O 30%"}, {"frequency_cm-1": 238, "symmetry": "Eu", "relative_intensity": null, "raman_active": false, "kinetic_energy": "Cr 85%, O 15%"}, {"frequency_cm-1": 239, "symmetry": "Tg", "relative_intensity": null, "raman_active": true, "kinetic_energy": "O 100%"}, {"frequency_cm-1": 253, "symmetry": "Au", "relative_intensity": null, "raman_active": false, "kinetic_energy": "Cr 80%, O 20%"}, {"frequency_cm-1": 261, "symmetry": "Tu", "relative_intensity": 5, "raman_active": false, "kinetic_energy": "Cr 49%, O 25%, Mn 24%"}, {"frequency_cm-1": 323, "symmetry": "Tu", "relative_intensity": 2, "raman_active": false, "kinetic_energy": "O 50%, Cr 43%"}, {"frequency_cm-1": 338, "symmetry": "Tu", "relative_intensity": 8, "raman_active": false, "kinetic_energy": "O 51%, Cr 35%"}, {"frequency_cm-1": 341, "symmetry": "Eg", "relative_intensity": null, "raman_active": true, "kinetic_energy": "O 100%"}, {"frequency_cm-1": 416, "symmetry": "Tu", "relative_intensity": 1, "raman_active": false, "kinetic_energy": "Cr 50%, Mn 25%, O 24%"}, {"frequency_cm-1": 430, "symmetry": "Tu", "relative_intensity": 18, "raman_active": false, "kinetic_energy": "Cr 44%, O 32%, Mn 22%"}, {"frequency_cm-1": 461, "symmetry": "Ag", "relative_intensity": null, "raman_active": true, "kinetic_energy": "O 100%"}, {"frequency_cm-1": 500, "symmetry": "Tg", "relative_intensity": null, "raman_active": true, "kinetic_energy": "O 100%", "motion": "stretches Mn–O"}, {"frequency_cm-1": 534, "symmetry": "Au", "relative_intensity": null, "raman_active": false, "kinetic_energy": "O 80%, Cr 20%", "motion": "stretches Cr–O"}, {"frequency_cm-1": 539, "symmetry": "Tu", "relative_intensity": 100, "raman_active": false, "kinetic_energy": "O 79%, Cr 17%", "motion": "stretches Cr–O"}, {"frequency_cm-1": 546, "symmetry": "Eu", "relative_intensity": null, "raman_active": false, "kinetic_energy": "O 85%, Cr 15%", "motion": "stretches Cr–O"}, {"frequency_cm-1": 551, "symmetry": "Ag", "relative_intensity": null, "raman_active": true, "kinetic_energy": "O 100%", "motion": "stretches Mn–O"}, {"frequency_cm-1": 558, "symmetry": "Tg", "relative_intensity": null, "raman_active": true, "kinetic_energy": "O 100%", "motion": "stretches Cr–O"}, {"frequency_cm-1": 567, "symmetry": "Tu", "relative_intensity": 1, "raman_active": false, "kinetic_energy": "O 80%, Mn 17%", "motion": "stretches Mn–O"}, {"frequency_cm-1": 593, "symmetry": "Tu", "relative_intensity": 0, "raman_active": false, "kinetic_energy": "O 87%", "motion": "stretches Mn–O and Cr–O"}, {"frequency_cm-1": 609, "symmetry": "Eg", "relative_intensity": null, "raman_active": true, "kinetic_energy": "O 100%", "motion": "stretches Mn–O"}, {"frequency_cm-1": 659, "symmetry": "Tg", "relative_intensity": null, "raman_active": true, "kinetic_energy": "O 100%", "motion": "stretches Cr–O"}]}, "structure": {"cell": {"a": 7.409}, "sites": [["La", "2a", 0, 0, 0], ["Mn", "6b", 0, 0.5, 0.5], ["Cr", "8c", 0.25, 0.25, 0.25], ["O", "24g", 0, 0.1772, 0.3098]], "relaxed_in": "r²SCAN+U (U = 1.7 eV on Mn and 1 eV on Cr)", "starting_structure": "a calculated one from the Materials Project"}, "ground_state": {"method": "r²SCAN+U", "program": "dft", "energy_above_hull_meV_per_atom": 0, "magnetic_order": "antiferromagnetic"}, "notes_on_the_results": {"notes": ["The Born charges, as means over directions and each element's atoms, are 4.43 for La, 3.44 for Mn, 3.27 for Cr and −2.32 for O. A line's dipole needn't follow from the mean Born charges, since their principal values run from 2.27 to 4.29 for Mn and from −2.93 to −1.58 for O. A flat surface's strongest phonon polariton, at which the permittivity is −1, lies at 695 cm⁻¹."]}, "run_times": {"this_property": ["r²SCAN+U finite-difference Γ-point phonons with their ground state (40 atoms, 54 k-points, spin-polarised): 13 min on 16 vCPUs (Intel Xeon).", "r²SCAN+U single point with Berry-phase polarisation, 12 runs (40 atoms, 4×4×4 k-mesh, spin-polarised): 34 s to 2.6 min each on 16 vCPUs, summing to 22 min.", "HSE06 single point (40 atoms, 3×3×3 k-mesh, spin-polarised): 12 min on 16 vCPUs (Intel Xeon).", "HSE06 DFPT permittivity and Born charges with their ground state (40 atoms, 3×3×3 k-mesh, further k-points of its own for the field's response, spin-polarised): 5.4 min on 32 vCPUs (AMD EPYC).", "Together these used 15 vCPU-hours."]}}